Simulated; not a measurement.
{"formula": "Zr3NiRhIrAl3", "space_group": "P-6", "property": "Bader charges", "method": {"name": "r²SCAN, with Bader's analysis of the density", "program": "our DFT code", "known_error": "In our tests on over 100 crystals, our DFT code's and VASP's mean charges of an element differed by 0.01 e in the median, and by about 0.3 e at most, in perchlorates, where our DFT code's match a calculation with all the electrons."}, "notes": ["A Bader charge is not an oxidation state: in a salt it's usually smaller, and in an alloy it also counts how the atoms share the space.", "Our own script averages the atoms' charges, and gives any maximum of the density on a bond between two like atoms of a non-metal or metalloid to those atoms.", "Electrons between the atoms, as in an electride, count as an atom's unless the density has a maximum there.", "The values leave out spin–orbit coupling."], "structure": {"cell": {"a": 7.099, "c": 3.458}, "sites": [["Zr", "3j", 0.4053, 0.0001, 0], ["Ni", "1a", 0, 0, 0], ["Rh", "1d", "1/3", "2/3", 0.5], ["Ir", "1f", "2/3", "1/3", 0.5], ["Al", "3k", -0.0001, 0.7544, 0.5]], "relaxed_in": "r²SCAN", "starting_structure": "a calculated one from the Open Quantum Materials Database"}, "values": {"mean_charges_e": {"Zr": 1.61, "Ni": -2.98, "Rh": -2.46, "Ir": -2.99, "Al": 1.2}, "mean_basin_volumes_Å3": {"Zr": 13.7, "Ni": 24.8, "Rh": 25.7, "Ir": 28.7, "Al": 10.2}}, "ground_state": {"method": "r²SCAN", "program": "our DFT code", "energy_above_hull_meV_per_atom": 9, "magnetic_order": "none"}, "run_times": {"this_property": ["Our DFT code, r²SCAN single point with Bader charges (9 atoms, 686 k-points): 49 s on 4 vCPUs (AMD EPYC)."]}}